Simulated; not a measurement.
{"formula": "C5H9Al3FN2O12P3", "space_group": "P-1", "property": "orbital make-up of the electronic states", "method": {"name": "r²SCAN+rVV10, with Löwdin's projections of the states", "program": "our DFT code", "known_error": "In our tests on 61 crystals, our DFT code and VASP agreed within 0.05 eV on a centre and 1 point on a share nine times in ten, but another choice of orbitals often changes a share by 10 to 60% of itself, and typically moves a centre by 0.1 eV, or by 0.3 for an early metal's d and 0.7 for a metal's p."}, "notes": ["Our DFT code projects the states on free atoms' orbitals, made orthogonal by Löwdin's method, and our own script averages over energy, so counts and shares are approximate.", "A shell's centre is the mean energy of the middle 80% of its filled states, over all its element's atoms, and its marks are the means around their 10% and 90% points. Its count includes its share of the bonds, so a formally empty shell has one too.", "Energies are from the valence-band top, and states are counted down to −12 eV. A shell may have gaps between its marks, so its centre is a mean and needn't be a level. Weight in a distant band can pull a mark far out, and the centre too.", "The shares of the highest filled and the lowest empty state are means over any states that are degenerate with them. Those within 0.3 eV can differ, since a flatter band nearby can outweigh that state.", "The rest of the states lies in shells that aren't named, such as most elements' outer s, or in no orbital, as between the atoms.", "The remaining notes are on the crystal's structure and ground state.", "The gap in r²SCAN+rVV10 is typically 20 to 30% too narrow, by our tests."], "caution": "Some of these results are doubtful; see the notes after them.", "structure": {"cell": {"a": 9.012, "b": 9.198, "c": 9.282, "alpha": 75.03, "beta": 87.31, "gamma": 90.09}, "sites": [["N", "2i", 0.1117, 0.0548, 0.2994], ["N", "2i", 0.1201, 0.2034, 0.4454], ["H", "2i", 0.0383, 0.6755, 0.4645], ["H", "2i", 0.0659, 0.7919, 0.6943], ["H", "2i", 0.0619, 0.0185, 0.8071], ["H", "2i", 0.0973, 0.8637, 0.2213], ["H", "2i", 0.1059, 0.0361, 0.0804], ["H", "2i", 0.123, 0.4298, 0.4481], ["H", "2i", 0.134, 0.2982, 0.6247], ["H", "2i", 0.3204, 0.9459, 0.3498], ["H", "2i", 0.3278, 0.1321, 0.543], ["Al", "2i", 0.1613, 0.6202, 0.0742], ["Al", "2i", 0.3886, 0.6146, 0.6562], ["Al", "2i", 0.4318, 0.1327, 0.913], ["C", "2i", 0.0392, 0.1623, 0.3452], ["C", "2i", 0.059, 0.979, 0.1908], ["C", "2i", 0.0819, 0.3219, 0.5179], ["C", "2i", 0.2429, 0.0275, 0.3712], ["C", "2i", 0.2481, 0.1207, 0.4634], ["P", "2i", 0.1899, 0.3799, 0.9092], ["P", "2i", 0.3572, 0.8326, 0.8505], ["P", "2i", 0.3802, 0.6248, 0.3273], ["O", "2i", 0.0255, 0.3696, 0.8765], ["O", "2i", 0.2014, 0.4428, 0.047], ["O", "2i", 0.2011, 0.7633, 0.9124], ["O", "2i", 0.2455, 0.6445, 0.2304], ["O", "2i", 0.2632, 0.4916, 0.7729], ["O", "2i", 0.2557, 0.2256, 0.9342], ["O", "2i", 0.32, 0.6475, 0.4778], ["O", "2i", 0.3478, 0.0032, 0.8105], ["O", "2i", 0.3913, 0.7845, 0.7044], ["O", "2i", 0.4347, 0.4619, 0.3505], ["O", "2i", 0.4699, 0.7659, 0.966], ["O", "2i", 0.5044, 0.7364, 0.2642], ["F", "2i", 0.3927, 0.9795, 0.0858]], "relaxed_in": "r²SCAN+rVV10", "starting_structure": "a measured one from the Crystallography Open Database"}, "values": {"filled_shells": {"N 2p": {"electrons_per_atom": 3.1, "centre_eV": -5.69, "lower_mark_eV": -10.5, "upper_mark_eV": -1.2}, "H 1s": {"electrons_per_atom": 0.7, "centre_eV": -5.55, "lower_mark_eV": -10.3, "upper_mark_eV": -3.0}, "Al 3p": {"electrons_per_atom": 0.7, "centre_eV": -4.96, "lower_mark_eV": -8.0, "upper_mark_eV": -2.1}, "C 2p": {"electrons_per_atom": 2.9, "centre_eV": -4.72, "lower_mark_eV": -8.7, "upper_mark_eV": -0.6}, "P 3p": {"electrons_per_atom": 1.1, "centre_eV": -5.5, "lower_mark_eV": -7.0, "upper_mark_eV": -2.8}, "O 2p": {"electrons_per_atom": 5.1, "centre_eV": -3.08, "lower_mark_eV": -7.0, "upper_mark_eV": -0.7}, "F 2p": {"electrons_per_atom": 5.7, "centre_eV": -3.5, "lower_mark_eV": -5.3, "upper_mark_eV": -1.5}}, "shares_within_0.3_eV_of_the_valence_band_top_percent": {"C 2p": 72, "O 2p": 22, "N 2p": 3, "F 2p": 1, "H 1s": 1, "the rest": 1}, "shares_within_0.3_eV_of_the_conduction_band_bottom_percent": {"C 2p": 52, "N 2p": 35, "H 1s": 5, "Al 3p": 1, "O 2p": 1, "the rest": 7}, "shares_of_the_highest_filled_state_percent": {"C 2p": 90, "O 2p": 4, "N 2p": 4, "F 2p": 1, "H 1s": 1, "the rest": 1}, "shares_of_the_lowest_empty_state_percent": {"C 2p": 51, "N 2p": 34, "H 1s": 6, "Al 3p": 1, "O 2p": 1, "the rest": 7}}, "ground_state": {"method": "r²SCAN+rVV10", "program": "our DFT code", "energy_above_hull_meV_per_atom": 91, "magnetic_order": "none"}, "notes_on_the_results": {"notes": ["What a shell has below the lowest energy that is counted, as in the 2s bands of N, O and F, is left out, so its count can be short. That limit may run through a band here, so the marks and centres of N 2p and H 1s may depend on it."]}, "run_times": {"this_property": ["Our DFT code, r²SCAN+rVV10 single point with density of states (70 atoms, 3×3×3 k-mesh, 294-point k-mesh for the density of states): 4.0 min on 16 vCPUs (AMD EPYC)."]}}